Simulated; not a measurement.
{"formula": "Mn2Pd2PtCu2", "space_group": "C2/m", "property": "orbital make-up of the electronic states", "method": {"name": "r²SCAN, with Löwdin's projections of the states", "program": "our DFT code", "known_error": "In our tests on 61 crystals, our DFT code and VASP agreed within 0.05 eV on a centre and 1 point on a share nine times in ten, but another choice of orbitals often changes a share by 10 to 60% of itself, and typically moves a centre by 0.1 eV, or by 0.3 for an early metal's d and 0.7 for a metal's p."}, "notes": ["Our DFT code projects the states on free atoms' orbitals, made orthogonal by Löwdin's method, and our own script averages over energy, so counts and shares are approximate.", "A shell's centre is the mean energy of the middle 80% of its filled states, over all its element's atoms, and its marks are the means around their 10% and 90% points. Its count includes its share of the bonds, so a formally empty shell has one too.", "Energies are from the Fermi level, and states are counted down to −12 eV. A shell may have gaps between its marks, so its centre is a mean and needn't be a level. Weight in a distant band can pull a mark far out, and the centre too.", "Densities of states are of both spins, and are converged to about 5%, except beside narrow peaks and in dips. Those at the Fermi level are averaged over about 0.1 eV, so beside a steep edge they take in its tail.", "These states are calculated without spin–orbit coupling, which would split Pt 5d.", "The remaining notes are on the crystal's structure and ground state.", "r²SCAN can give a metal moments that are too large, or that the real one lacks, and can choose the wrong order."], "caution": "Some of these results are doubtful; see the notes after them.", "values": {"filled_shells": {"Mn 3d": {"electrons_per_atom": 5.5, "centre_eV": -3.34, "lower_mark_eV": -5.2, "upper_mark_eV": -1.4}, "Pd 4d": {"electrons_per_atom": 9.4, "centre_eV": -3.19, "lower_mark_eV": -5.2, "upper_mark_eV": -1.3}, "Pt 5d": {"electrons_per_atom": 9.2, "centre_eV": -3.46, "lower_mark_eV": -5.4, "upper_mark_eV": -1.2}, "Cu 3d": {"electrons_per_atom": 9.8, "centre_eV": -2.69, "lower_mark_eV": -4.2, "upper_mark_eV": -1.5}}, "states_at_the_fermi_level_per_eV_per_atom": 0.43, "mean_states_per_eV_per_atom_in_ranges_from_the_fermi_level": {"−1.5 to 0 eV": 0.78, "−0.3 to 0 eV": 0.34, "0 to 0.3 eV": 0.4, "0 to 1.5 eV": 0.42}, "shares_at_the_fermi_level_percent": {"Pd 4d": 20, "Mn 3d": 17, "Pt 5d": 10, "Cu 3d": 9, "the rest": 44}, "states_at_the_fermi_level_per_eV_per_atom_of_its_element": {"Mn 3d": 0.25, "Pd 4d": 0.29, "Pt 5d": 0.31, "Cu 3d": 0.14}}, "structure": {"cell": {"a": 8.291, "b": 3.92, "c": 6.09, "beta": 99.4}, "sites": [["Mn", "4i", 0.2921, 0, 0.8464], ["Pd", "4i", 0.4161, 0, 0.2897], ["Pt", "2a", 0, 0, 0], ["Cu", "4i", 0.1366, 0, 0.4318]], "relaxed_in": "r²SCAN", "starting_structure": "a calculated one from the Alexandria database"}, "ground_state": {"method": "r²SCAN", "program": "our DFT code", "energy_above_hull_meV_per_atom": 66, "magnetic_order": "antiferromagnetic"}, "notes_on_the_results": {"notes": ["Within 1.5 eV of the Fermi level the density of states, per eV and atom and averaged over about 0.1 eV, is highest (1.52) at the lower end of that range. Within 1.5 eV of the Fermi level it is lowest (0.26) at −0.30 eV.", "The rest of the states lies in shells that aren't named, such as most elements' outer s, or in no orbital, as between the atoms. At the Fermi level it is so large that the named shells are a poor description. Most metals' empty p shells aren't projected on, so their neighbours' counts and shares take in part of that weight."]}, "run_times": {"this_property": ["Our DFT code, r²SCAN single point with density of states (14 atoms, 10×10×10 k-mesh, 18×18×18 k-mesh for the density of states, spin-polarised): 5.5 min on 16 vCPUs (AMD EPYC)."]}}